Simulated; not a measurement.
{"what": "the N 1s, Si 2p and O 1s XPS lines at a defect", "defect": "interstitial H", "place": "1.9 Å into the amorphous SiO₂ from interface 1, the Si face, (0001), of 4H-SiC under nitrided SiO₂", "stack": "nitrided SiO₂ on the polar faces of 4H-SiC", "series": ["XPS lines: interstitial H in a stack of nitrided SiO₂ on the polar faces of 4H-SiC, by its depth at interface 1, the Si face, (0001), of 4H-SiC under nitrided SiO₂"], "model": "The clean cell has 283 atoms and is 11.1 × 11.1 Å in the plane. It repeats 15 Å of 4H-SiC and 12 Å of amorphous SiO₂, with no vacuum. In the plane the 4H-SiC has r²SCAN's lattice constant (a = 3.078 Å). The film is one small, fully bonded network of about 2.3 g/cm³, which stands in for the glass. It has five N atoms near interface 1, but its band edges and permittivity are taken as the pure oxide's. Interface 1 has six Si–O and five Si–N bonds to the film, with one C adatom on three Si. Interface 2 has three C–Si and three C–O bonds to the film, with eight threefold N atoms in place of C. The cell is one of 48 networks that were annealed by switching bonds under a model of springs, with three H atoms on chosen sorts of site. The learned potential PET-MAD relaxed the lowest, and r²SCAN chose among eight for a low energy, a clean gap, a small field in the channel and a usual density. The cell was aged until 47 anneals and pushes with PET-MAD proposed nothing that r²SCAN put 0.01 eV lower. r²SCAN then relaxed its atoms and its period. A real interface has many local structures, and this is only one.", "method": "XPS binding energies by ΔSCF in VASP 6.6.1, with plane waves to 420 eV and PAW potentials, in the screened hybrid HSE06, the meta-GGA r²SCAN and the GGA PBEsol, each self-consistent. A binding energy is the total energy with one core electron taken from one atom, less the ground state's, with the atoms held. The valence electrons relax about the hole. The hole is spherical and has no spin, and the other core electrons are frozen, so there are no multiplets, spin–orbit splittings, satellites or widths. The structures were relaxed beforehand in our DFT code's HSE06. The runs have the one k-point (¼, ¼, ¼). The electron leaves the cell, and the hole's periodic images are removed by this study's own solution of Komsa and Pasquarello's model, with the layers' calculated optical permittivities. That leaves a lone hole at its nearest interface, with the thick layer on each side going on for ever, and with any layer of under 8.5 Å between them as it is. No layer has free carriers. The defect has the lowest form that a search found near its site, from starts that were built by rule or proposed by learned potentials. It's named as it was built, and its bonds show what it became. Only a few of the added and near atoms have a hole. Most near ones were picked for a bond to an added atom or for the largest change of their potential in our DFT code, so they aren't typical. Each charge has the spin that a search for lower electronic states found in our DFT code, and keeps it with the hole. Of the charges that stayed at the defect, those given are up to three that HSE06 has lowest as the Fermi level crosses the gap of 4H-SiC, with the one at its top, and the neutral one of a bare O vacancy. None under −4 was tried, and those over +4 only for some impurities and added protons. The defect's own images are removed by that model too, with static permittivities, and its cell is lined up with the clean stack at the far atoms. The PAW files are C, H, N, O and Si_GW. VASP's warning from BRMIX comes once, as a charged cell's run starts from neutral atoms' densities, and is harmless there. Where mixing didn't settle, a run went on by direct minimisation, and any error from FEXCP is that first try's.", "known_errors": "Against measurements, this study's HSE06 values (r²SCAN's at metals) were off on average by 0.32 eV (28.4%) in 55 shifts of atoms at interfaces or defects (with the right sign in 50 of the 51 of 0.3 eV or more), 0.33 eV (12.1%) in 16 shifts between layers (with the right sign in 16 of the 16 of 0.3 eV or more) and 0.42 eV (42% of a typical shift of 1 eV) in 38 lines counted from another element's or from a metal's Fermi level. Our marks are 25% with nine right signs in ten for each of the first two groups, and 0.5 eV for the third. By those, the first misses. Without GeO₂'s values, whose miss led us to change Ge's PAW file, the first group was 0.29 eV (26.6%) off, and the first misses. 49 more measured values have no calculated one. A measured peak's assignment to a bonding is itself often inferred, and some were measured on another shell, as Ga's and Ge's 3d. Of the shifts in the first two groups, Si's 36 were 0.20 eV (10.8%) off; O's 12 were 0.50 eV (32.1%) off. As a test of the frozen core, HSE06's shifts between gas molecules were set against all-electron ΔSCF in PySCF: N 1s was, on average over 5 shifts, 0.07 eV (2%) off; Si 2p was, on average over 5 shifts, 0.26 eV (12%) too large; O 1s was, on average over 15 shifts, 0.02 eV (1%) off. In r²SCAN, a cell of twice the area moved six shifts in three clean stacks by up to 0.04 eV (4% of a shift of 1 eV), and a 4 × 4 mesh of k-points by up to 0.01. A shift between two layers includes this model's interface dipole. Its error can only be judged from the band offsets, which have the functional's own error too. Over this study's defects the size checks average 0.02, 0.03 and 0.07 eV at charges 0, ±1 and ±2 (about 9, 3 and 6% of the initial-state changes), though far-reaching forms have none. At ±3 and ±4, where few have one, the correction for the defect's images averages 0.4 eV (25%). No higher charge has one, so those are the least sure. ", "conventions": "A shift is positive where the binding energy is higher, and counts from a layer's mean line in the clean stack: Si 2p from that of the 4H-SiC and O 1s from that of the amorphous SiO₂. A mean line is that of the layer's regular inner atoms, with their mean initial state and the mean screening of up to three of them. A shift's initial-state part is that of the core's Kohn–Sham level in the ground state, and its final-state part is the rest, which comes from how the hole is screened. Each binding energy is calculated as a difference from the same line in a gas, and put on an absolute scale by the measured N 1s at 405.56 eV in NH₃ (as given in Huang, J. Chem. Theory Comput., 20, 7990, 2024), Si 2p at 107.3 eV in SiH₄ (as given in Ozaki, arXiv:1607.05544, 2016) and O 1s at 539.9 eV in H₂O (as given in Huang, J. Chem. Theory Comput., 20, 7990, 2024). A shift uses no measured value. The valence edge of 4H-SiC is its bulk's, at the layer's middle in the clean stack, in each functional's own bands, and a crystal's includes spin–orbit coupling. Its distance from this cell's last filled level is our DFT code's, with r²SCAN's for PBEsol. A measurement from the Fermi level is higher by that level's height over the edge. An IAO charge is an atom's charge in our DFT code's intrinsic atomic orbitals, in HSE06, without the hole. Atoms keep their numbers in the clean stack. A depth counts from the plane that divides two layers, which an interface's own atoms can lie on either side of. Interface 1 is the Si face, (0001), of 4H-SiC under nitrided SiO₂. Interface 2 is the C face, (000-1), of 4H-SiC under nitrided SiO₂. Added atoms follow the last. A change is an atom's binding energy with the defect, less its own in the clean stack. Places in Å count from the defect's centre, with z across the layers. A size check is what a cell of twice the area, relaxed again, would add to a line's initial-state part, going by the potential at that atom in our DFT code's HSE06. The values don't include it.", "mean_lines_of_the_clean_stack": [{"line": "Si 2p", "layer": "4H-SiC", "inner_atoms": 60, "of_which_a_hole_counts_in_the_mean": 1, "shift_eV": "the zero", "Si 2p binding energy from the valence edge of 4H-SiC, eV": {"HSE06": 99.23, "r²SCAN": 99.57, "PBEsol": 99.78}, "standard_deviation_of_their_initial_state_shifts_in_PBEsol_eV": 0.13, "slope_of_the_layer's_initial_state_shifts_along_z_in_PBEsol_eV_per_nm": -0.12, "part of the line that is screening by the other layers, in the continuum model, eV": 0.04}, {"line": "Si 2p", "layer": "amorphous SiO₂", "inner_atoms": 17, "of_which_a_hole_counts_in_the_mean": 3, "shift_eV": {"HSE06": 2.66, "r²SCAN": 2.72, "PBEsol": 2.51}, "Si 2p binding energy from the valence edge of 4H-SiC, eV": {"HSE06": 101.89, "r²SCAN": 102.29, "PBEsol": 102.29}, "standard_deviation_of_their_initial_state_shifts_in_PBEsol_eV": 0.18, "slope_of_the_layer's_initial_state_shifts_along_z_in_PBEsol_eV_per_nm": -0.11, "part of the line that is screening by the other layers, in the continuum model, eV": -0.16}, {"line": "O 1s", "layer": "amorphous SiO₂", "inner_atoms": 40, "of_which_a_hole_counts_in_the_mean": 3, "shift_eV": "the zero", "O 1s binding energy from the valence edge of 4H-SiC, eV": {"HSE06": 530.86, "r²SCAN": 531.33, "PBEsol": 531.56}, "standard_deviation_of_their_initial_state_shifts_in_PBEsol_eV": 0.13, "slope_of_the_layer's_initial_state_shifts_along_z_in_PBEsol_eV_per_nm": -0.11, "part of the line that is screening by the other layers, in the continuum model, eV": -0.16}], "the_same_atoms_in_the_clean_stack": [{"atom": "N189", "place": "1.2 Å into the amorphous SiO₂ from interface 1", "bonds_angstrom": {"Si211": 1.749, "Si195": 1.767, "Si171": 1.781}, "bond_angles_degrees": [106, 106, 136], "iao_charge": -1.1, "N 1s binding energy from the valence edge of 4H-SiC, eV": {"HSE06": 396.18, "r²SCAN": 396.57, "PBEsol": 396.89}}, {"atom": "Si211", "place": "2.5 Å into the amorphous SiO₂ from interface 1", "bonds_angstrom": {"O278": 1.632, "O234": 1.643, "O282": 1.644, "N189": 1.749}, "iao_charge": 1.72, "Si 2p shift, eV": {"HSE06": 2.21, "r²SCAN": 2.25, "PBEsol": 2.05}, "parts_of_PBEsol's_shift_eV": {"initial_state": 1.02, "final_state": 1.03}}, {"atom": "O234", "place": "3.9 Å into the amorphous SiO₂ from interface 1", "bonds_angstrom": {"Si211": 1.643, "Si218": 1.658}, "bond_angles_degrees": [119], "iao_charge": -0.9, "O 1s shift, eV": {"HSE06": -0.13, "r²SCAN": -0.14, "PBEsol": -0.14}, "parts_of_PBEsol's_shift_eV": {"initial_state": 0.13, "final_state": -0.27}}], "with_the_defect": [{"charge": "+1", "net_spin_moment_mu_B": 0, "Fermi levels at which our DFT code's HSE06 has it lowest of the charges that stayed at the defect, in eV over the valence edge of 4H-SiC where that layer comes nearest, in a gap of 3.13 eV": [0.0], "place": "1.4 Å into the amorphous SiO₂ from interface 1", "new_bonds_angstrom": {"N189–H284": 1.03}, "atoms_with_a_hole": [{"atom": "N189", "which": "bonded to the added H", "place": "1.2 Å into the amorphous SiO₂ from interface 1", "bonds_angstrom": {"H284": 1.033, "Si211": 1.862, "Si195": 1.872, "Si171": 1.957}, "iao_charge": -0.93, "N 1s binding energy from the valence edge of 4H-SiC, eV": {"HSE06": 398.85, "r²SCAN": 399.2, "PBEsol": 399.35}, "change_eV": {"HSE06": 2.66, "r²SCAN": 2.63, "PBEsol": 2.46}, "parts_of_PBEsol's_change_eV": {"initial_state": 2.38, "final_state": 0.08}, "size_check_eV": 0.03}, {"atom": "Si211", "which": "2.4 Å from the defect's centre", "place": "2.6 Å into the amorphous SiO₂ from interface 1", "bonds_angstrom": {"O278": 1.605, "O234": 1.616, "O282": 1.621, "N189": 1.862}, "iao_charge": 1.75, "Si 2p shift, eV": {"HSE06": 3.36, "r²SCAN": 3.37, "PBEsol": 3.09}, "parts_of_PBEsol's_shift_eV": {"initial_state": 2.07, "final_state": 1.02}, "change_eV": {"HSE06": 1.15, "r²SCAN": 1.12, "PBEsol": 1.05}, "parts_of_PBEsol's_change_eV": {"initial_state": 1.05, "final_state": 0.0}, "size_check_eV": 0.04}, {"atom": "O234", "which": "3.1 Å from the defect's centre", "place": "4.0 Å into the amorphous SiO₂ from interface 1", "bonds_angstrom": {"Si211": 1.616, "Si218": 1.677}, "bond_angles_degrees": [118], "iao_charge": -0.89, "O 1s shift, eV": {"HSE06": 0.79, "r²SCAN": 0.76, "PBEsol": 0.7}, "parts_of_PBEsol's_shift_eV": {"initial_state": 1.02, "final_state": -0.32}, "change_eV": {"HSE06": 0.91, "r²SCAN": 0.9, "PBEsol": 0.84}, "parts_of_PBEsol's_change_eV": {"initial_state": 0.88, "final_state": -0.04}, "size_check_eV": 0.03}], "near_atoms_angstrom": {"H284": [0.0, 0.0, 0.0], "N189": [-0.89, 0.51, -0.12], "O241": [1.82, -0.56, -0.35], "Si195": [-0.49, 0.28], "Si171": [-1.07, 0.53, -2.07], "Si211": [-2.08, 0.01, 1.22], "C155": [0.19, -0.71, -2.63], "Si173": [1.92, -0.26, -2.01], "O238": [-0.04, 2.23, 1.79], "O255": [0.86, 2.7, -0.5], "Si204": [2.38, -1.73, 0.69], "O234": [-1.49, -0.57, 2.6], "O254": [1.29, -2.28, 1.8], "Si168": [-0.43, -2.49, -2.18], "O278": [-2.57, 1.48, 1.64], "H182": [-1.91, -2.95, 0.22], "O282": [-3.39, -0.76, 0.67]}, "PBEsol's initial-state changes of the near atoms' lines, with no hole, eV": {"N189 1s": 2.38, "O241 1s": 0.86, "Si195 2p": 0.98, "Si171 2p": 0.91, "Si211 2p": 1.05, "C155 1s": 0.61, "Si173 2p": 0.57, "O238 1s": 0.78, "O255 1s": 0.75, "Si204 2p": 0.55, "O234 1s": 0.88, "O254 1s": 0.51, "Si168 2p": 0.43, "O278 1s": 0.87, "O282 1s": 0.79}}, {"charge": "−1", "net_spin_moment_mu_B": 0, "place": "2.1 Å into the amorphous SiO₂ from interface 1", "new_bonds_angstrom": {"Si211–H284": 1.47}, "atoms_with_a_hole": [{"atom": "N189", "which": "2.4 Å from the defect's centre", "place": "1.1 Å into the amorphous SiO₂ from interface 1", "bonds_angstrom": {"Si195": 1.708, "Si171": 1.709, "Si211": 1.888}, "bond_angles_degrees": [112, 112, 131], "iao_charge": -1.14, "N 1s binding energy from the valence edge of 4H-SiC, eV": {"HSE06": 394.36, "r²SCAN": 394.77, "PBEsol": 395.19}, "change_eV": {"HSE06": -1.82, "r²SCAN": -1.8, "PBEsol": -1.7}, "parts_of_PBEsol's_change_eV": {"initial_state": -1.64, "final_state": -0.06}, "size_check_eV": -0.05}, {"atom": "Si211", "which": "bonded to the added H", "place": "2.4 Å into the amorphous SiO₂ from interface 1", "bonds_angstrom": {"H284": 1.469, "O234": 1.712, "O282": 1.72, "O278": 1.754, "N189": 1.888}, "iao_charge": 1.45, "Si 2p shift, eV": {"HSE06": 0.23, "r²SCAN": 0.29, "PBEsol": 0.18}, "parts_of_PBEsol's_shift_eV": {"initial_state": -0.72, "final_state": 0.9}, "change_eV": {"HSE06": -1.98, "r²SCAN": -1.96, "PBEsol": -1.86}, "parts_of_PBEsol's_change_eV": {"initial_state": -1.73, "final_state": -0.13}, "size_check_eV": -0.03}, {"atom": "O234", "which": "2.2 Å from the defect's centre", "place": "4.1 Å into the amorphous SiO₂ from interface 1", "bonds_angstrom": {"Si218": 1.596, "Si211": 1.712}, "bond_angles_degrees": [128], "iao_charge": -0.93, "O 1s shift, eV": {"HSE06": -2.13, "r²SCAN": -2.1, "PBEsol": -2.0}, "parts_of_PBEsol's_shift_eV": {"initial_state": -1.67, "final_state": -0.33}, "change_eV": {"HSE06": -2.0, "r²SCAN": -1.96, "PBEsol": -1.86}, "parts_of_PBEsol's_change_eV": {"initial_state": -1.8, "final_state": -0.06}, "size_check_eV": -0.04}], "near_atoms_angstrom": {"H284": [0.0, 0.0, 0.0], "Si211": [-0.77, 1.2, 0.33], "H182": [-0.91, -1.54, -0.56], "O234": [-0.46, 0.9, 1.99], "N189": [0.12, 2.16, -1.03], "C181": [-0.89, -1.5, -1.64], "O282": [-2.33, 0.64, -0.15], "O254": [2.36, -0.79, 1.06], "Si168": [0.6, -0.99, -2.92], "O278": [-1.42, 2.76, 0.83], "O241": [2.97, 0.95, -1.11], "Si171": [0.0, 2.04, -2.73], "Si204": [3.42, -0.22, -0.06], "Si178": [-1.96, -0.34, -2.89], "O264": [0.9, -2.73, 2.15], "C155": [1.23, 0.77, -3.39], "Si207": [2.39, -2.14, 1.95]}, "PBEsol's initial-state changes of the near atoms' lines, with no hole, eV": {"Si211 2p": -1.73, "O234 1s": -1.8, "N189 1s": -1.64, "C181 1s": -0.66, "O282 1s": -1.31, "O254 1s": -0.5, "Si168 2p": -0.4, "O278 1s": -1.3, "O241 1s": -0.43, "Si171 2p": -0.9, "Si204 2p": -0.38, "Si178 2p": -0.4, "O264 1s": -0.43, "C155 1s": -0.51, "Si207 2p": -0.4}}], "agreement_of_the_functionals_on_the_changes": {"margin": 0.1, "all methods": {"on_each_atom's_sign": {"agree": 6, "disagree": 0}, "on_each_pair's_order": {"agree": 14, "disagree": 0, "too_close_to_tell": 1}}, "r²SCAN against HSE06": {"on_each_atom's_sign": {"agree": 6, "disagree": 0}, "on_each_pair's_order": {"agree": 14, "disagree": 0, "too_close_to_tell": 1}, "mean_difference": 0.00167, "mean_absolute_difference_as_percent_of_the_mean_size": 1.4, "mean_absolute_difference_in_changes_between_atoms_as_percent_of_their_mean_size": 1.5}, "PBEsol against HSE06": {"on_each_atom's_sign": {"agree": 6, "disagree": 0}, "on_each_pair's_order": {"agree": 14, "disagree": 0, "too_close_to_tell": 1}, "mean_difference": 0.00167, "mean_absolute_difference_as_percent_of_the_mean_size": 7.1, "mean_absolute_difference_in_changes_between_atoms_as_percent_of_their_mean_size": 7.2}}, "median minutes for one hole on 32 CPUs, with each functional starting from the last one's orbitals": {"PBEsol": 3.2, "r²SCAN": 4.0, "HSE06": 20.8}, "run_times": ["single points of the ground state in VASP, in PBEsol, then r²SCAN, then HSE06, 3 runs (283 to 284 atoms): 1,767 to 2,626 s each on 32 vCPUs (AMD EPYC).", "single points with a core hole in VASP, in PBEsol, then r²SCAN, then HSE06, 16 runs (283 to 284 atoms): 1,193 to 2,344 s each on 32 vCPUs (AMD EPYC, Intel Xeon)."]}